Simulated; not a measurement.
{"formula": "CeCuSe2", "space_group": "P2_1/c", "property": "a calculation that gave no result", "of": {"calculation": "the dielectric response"}, "method": {"name": "the dielectric response, for the crystal as relaxed in r²SCAN", "program": "dft"}, "notes": ["Perturbation theory here doesn't take r²SCAN with spin. So this calculation moves atoms for the vibrations and the Born charges, and takes the electronic permittivity from HSE06, or failing that from PBEsol. It also repeats the whole in PBEsol, for comparison.", "The remaining notes are on the crystal's structure and ground state.", "r²SCAN leaves the 4f electron of trivalent Ce at the Fermi level, which can make an insulator a metal. A partly filled 4f shell has several states in r²SCAN, and a calculation can end in one that is up to 0.1 eV per atom above the lowest.", "Beside the open 4f shell of trivalent Ce, Eu or Yb, the gap in r²SCAN usually opens at the 4f levels, and was 4 to 8 times too narrow in our tests on five oxides.", "r²SCAN can choose the wrong magnetic order, or give one to a crystal that really has none."], "caution": "The crystal's structure or ground state is in some doubt; see the notes after the results.", "structure": {"cell": {"a": 6.808, "b": 7.519, "c": 7.197, "beta": 97.25}, "sites": [["Ce", "4e", 0.1922, 0.0497, 0.3025], ["Cu", "4e", 0.4306, 0.6574, 0.4531], ["Se", "4e", 0.0883, 0.7244, 0.4979], ["Se", "4e", 0.4082, 0.1144, 0.721]], "relaxed_in": "r²SCAN", "starting_structure": "a measured one from the Crystallography Open Database"}, "ground_state": {"method": "r²SCAN", "program": "dft", "energy_above_hull_meV_per_atom": 0, "magnetic_order": "ferromagnetic", "kind_of_order_is_decided_in_this_method": false}, "notes_on_the_results": {"notes": ["The electrons, or their response, did not reach self-consistency.", "The remaining notes are on the crystal's structure and ground state.", "The magnetic order is undecided, since the lowest states are too close to rank with confidence.", "The gap depends on the order: in r²SCAN and on the same k-points, another state, with opposed spins and no net moment, has a gap that is 0.12 eV wider."]}, "run_times": {"this_calculation": ["r²SCAN finite-difference Γ-point phonons with their ground state, with its SCF unconverged, 2 runs (16 atoms, 120 k-points, spin-polarised): 4.9 to 5.9 min each on 16 vCPUs."]}}